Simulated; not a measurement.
{"material": "monolayer phosphorene on Td-WTe₂", "family": "contacts to monolayer semiconductors", "design": {"channel": "phosphorene", "contact": "Td-WTe2", "face": null}, "system": "monolayer phosphorene on Td-WTe₂", "channel": "phosphorene", "contact": "Td-WTe₂", "contact_structure": "Td, of 1T′ sheets", "contact_face": "(001)", "method": "One unstrained sheet on a slab of the contact, relaxed in r²SCAN+rVV10 by our DFT code, with 0.1 eV of Gaussian smearing, from a structure that the learned potential PET-MAD had chosen and relaxed. The free sheet's HSE06 band edges, with spin–orbit shifts from r²SCAN in VASP, are placed by the electrostatic potential at the sheet's innermost atoms. The values are the cells' weighted mean.", "check_against_measurements": {"summary": "Against published spectra of 18 monolayers on clean conductors (such as those of Bruix et al.), hole barriers were 0.20 eV off (root mean square, and 0.64 at worst), and the change from one channel to another 0.13 eV off, while three monolayer transistors' electron barriers (Xing et al. and Liu et al.) were 0.16 to 0.63 eV under the calculated ones. The change from one contact to another is much less sure: in those spectra it was 0.23 eV off, no better than predicting no change (0.20), and in devices, mostly of thicker flakes that were calculated as one sheet, it was 0.34 eV off against 0.42, a gain that rests on one laboratory's series, with only 5 of 14 large calculated changes measured at half their size or more. One more measured contact gave no result, as its relaxation didn't settle. A later comparison, with one spectrum each of MoSSe, WSSe, PtTe₂, phosphorene, arsenene and PbI₂ (such as that of Sakano et al.), was worse: their hole barriers were 0.38 eV off (0.73 for phosphorene), and a change of channel 0.41 eV, against 0.73 for predicting none. Beyond those, only the dichalcogenides of Mo and W, PtSe₂, InSe and GaSe were compared. The other properties, the metallic compounds and most of the other contacts weren't.", "properties": {"electron barrier": {"bar": "missed, with an error of 0.23 eV in a change of contact in spectra, against 0.20 for predicting no change, though it met the bar in devices and, over all the spectra, for a change of channel", "least_change_taken_as_resolved": "0.45 eV"}, "hole barrier": {"bar": "missed, with an error of 0.23 eV in a change of contact in spectra, against 0.20 for predicting no change, though it met the bar in devices and, over all the spectra, for a change of channel", "least_change_taken_as_resolved": "0.45 eV"}}, "failed": {"a barrier's change between two contacts, against spectra": "an error in a change of 0.23 eV, against a bar of 0.40 and 0.20 for predicting no change, though it beat that against devices"}}, "limits": "This is an ideal, clean and static contact to an undoped sheet, unlike a metal that is evaporated straight onto one. The free sheet's edges are moved rigidly, which leaves out the contact's screening of the gap and the mixing of their states. Barriers read from transistors can be far lower. Only pure Fe, Co and Ni have spin, and no charge density wave is looked for, though a contact's free top layer can relax into one. The sheet can shift one thin slab's work function by up to about 0.3 eV.", "definitions": "The electron barrier is the sheet's conduction edge less the Fermi level, and the hole barrier the Fermi level less its valence edge. The spacing is between the two facing planes of atoms. The work of separation parts the two without letting either relax.", "free_sheet": {"structure": "black phosphorus", "lattice_A": [3.287, 4.587], "ionisation_energy_eV": 5.432, "electron_affinity_eV": 3.915}, "values": {"electron_barrier_eV": 0.875, "hole_barrier_eV": 0.642, "work_function_of_slab_underside_eV": 4.683, "vacuum_level_change_on_adding_sheet_eV": 0.144, "rigid_work_of_separation_J_per_m2": 0.297, "spacing_between_outer_planes_A": 3.419}, "cells": [{"contact_thickness": "2 layers", "contact_strains": [0.0129, -0.0319], "area_A2": 150.74, "weight": 0.611, "values": {"electron_barrier_eV": 0.858, "hole_barrier_eV": 0.66, "work_function_of_slab_underside_eV": 4.671, "vacuum_level_change_on_adding_sheet_eV": 0.137, "rigid_work_of_separation_J_per_m2": 0.3, "spacing_between_outer_planes_A": 3.419}, "largest_force_eV_per_A": 0.02, "structure_from_learned_potential": {"cell_A": [[0.0, 9.173, 0.0], [-16.433, 0.0, 0.0], [0.0, 0.0, 31.383]], "symbols": ["P", "P", "P", "P", "P", "P", "P", "P", "P", "P", "P", "P", "P", "P", "P", "P", "P", "P", "P", "P", "P", "P", "P", "P", "P", "P", "P", "P", "P", "P", "P", "P", "P", "P", "P", "P", "P", "P", "P", "P", "Te", "Te", "Te", "Te", "Te", "Te", "Te", "Te", "Te", "Te", "Te", "Te", "Te", "Te", "W", "W", "W", "W", "W", "W", "W", "W", "W", "W", "W", "W", "W", "W", "Te", "Te", "Te", "Te", "Te", "Te", "Te", "Te", "Te", "Te", "Te", "Te", "Te", "Te", "Te", "Te", "Te", "Te", "Te", "Te", "Te", "Te", "Te", "Te", "Te", "Te", "Te", "Te", "W", "W", "W", "W", "W", "W", "W", "W", "W", "W", "W", "W", "W", "W", "Te", "Te", "Te", "Te", "Te", "Te", "Te", "Te", "Te", "Te", "Te", "Te", "Te", "Te"], "positions_A": [[-28.51, 5.357, 24.353], [-26.86, 6.815, 24.343], [-26.854, 7.622, 22.253], [-28.48, 9.107, 22.22], [-28.503, 9.964, 24.29], [-26.856, 11.416, 24.305], [-26.851, 12.274, 22.237], [-28.497, 13.735, 22.261], [-25.214, 5.354, 24.346], [-23.563, 6.813, 24.383], [-23.571, 7.616, 22.299], [-25.209, 9.078, 22.267], [-25.214, 9.953, 24.327], [-23.563, 11.402, 24.282], [-23.584, 12.249, 22.208], [-25.21, 13.735, 22.247], [-21.91, 5.358, 24.351], [-20.271, 6.824, 24.261], [-20.293, 7.636, 22.168], [-21.943, 9.096, 22.192], [-21.919, 9.943, 24.267], [-20.274, 11.397, 24.271], [-20.305, 12.249, 22.206], [-21.946, 13.712, 22.269], [-18.636, 5.361, 24.246], [-16.999, 6.821, 24.238], [-16.985, 7.654, 22.16], [-18.646, 9.108, 22.155], [-18.63, 9.942, 24.237], [-17.003, 11.418, 24.238], [-16.99, 12.245, 22.154], [-18.648, 13.703, 22.165], [-15.364, 5.357, 24.253], [-13.722, 6.817, 24.335], [-13.694, 7.652, 22.261], [-15.333, 9.116, 22.219], [-15.357, 9.965, 24.286], [-13.714, 11.421, 24.25], [-13.695, 12.255, 22.168], [-15.344, 13.716, 22.16], [-0.103, 0.004, 18.641], [-2.403, 2.676, 18.728], [-4.679, 5.289, 18.764], [-9.428, 1.343, 18.753], [-7.144, 7.877, 18.661], [-11.82, 3.919, 18.661], [-14.117, 6.586, 18.756], [-1.178, 5.932, 18.199], [-3.604, 8.578, 18.066], [-5.916, 2.013, 18.162], [-10.635, 7.228, 18.085], [-8.214, 4.605, 18.156], [-12.955, 0.693, 18.171], [-15.326, 3.304, 18.059], [-15.702, 7.398, 16.722], [-1.739, 1.019, 16.714], [-4.037, 3.562, 16.74], [-8.802, 8.852, 16.711], [-6.27, 6.123, 16.766], [-11.003, 2.158, 16.73], [-13.455, 4.934, 16.73], [-15.196, 0.932, 16.502], [-1.215, 3.717, 16.512], [-3.416, 6.205, 16.547], [-8.186, 2.329, 16.521], [-5.948, 8.944, 16.502], [-10.482, 4.864, 16.527], [-12.951, 7.64, 16.519], [-1.587, 7.82, 15.176], [-4.011, 1.278, 15.116], [-6.307, 3.88, 15.124], [-11.038, 9.112, 15.071], [-8.611, 6.478, 15.202], [-13.326, 2.559, 15.187], [-15.705, 5.173, 15.085], [-14.538, 8.444, 14.478], [-0.401, 1.952, 14.57], [-2.803, 4.541, 14.498], [-7.525, 0.609, 14.495], [-5.075, 7.194, 14.6], [-9.808, 3.203, 14.516], [-12.116, 5.872, 14.59], [-0.274, 6.65, 11.203], [-2.622, 0.098, 11.203], [-4.969, 2.719, 11.203], [-9.665, 7.961, 11.203], [-7.317, 5.34, 11.203], [-12.012, 1.408, 11.203], [-14.36, 4.029, 11.203], [-15.56, 0.731, 10.598], [-1.474, 3.352, 10.598], [-3.822, 5.973, 10.598], [-8.517, 2.042, 10.598], [-6.17, 8.594, 10.598], [-10.865, 4.662, 10.598], [-13.212, 7.283, 10.598], [-0.986, 8.347, 9.208], [-3.334, 1.795, 9.208], [-5.682, 4.416, 9.208], [-10.377, 0.484, 9.208], [-8.029, 7.037, 9.208], [-12.724, 3.105, 9.208], [-15.072, 5.726, 9.208], [-1.481, 5.64, 8.992], [-3.828, 8.261, 8.992], [-6.176, 1.709, 8.992], [-10.871, 6.95, 8.992], [-8.523, 4.33, 8.992], [-13.219, 0.398, 8.992], [-15.566, 3.019, 8.992], [-15.078, 8.015, 7.598], [-0.992, 1.462, 7.598], [-3.34, 4.083, 7.598], [-8.035, 0.152, 7.598], [-5.687, 6.704, 7.598], [-10.383, 2.773, 7.598], [-12.73, 5.394, 7.598], [-2.196, 7.334, 7.0], [-4.544, 0.782, 7.0], [-6.892, 3.403, 7.0], [-11.587, 8.644, 7.0], [-9.239, 6.024, 7.0], [-13.934, 2.092, 7.0], [-16.282, 4.713, 7.0]]}, "structure_after_dft": {"cell_A": [[0.0, 9.173, 0.0], [-16.433, 0.0, 0.0], [0.0, 0.0, 31.383]], "symbols": ["P", "P", "P", "P", "P", "P", "P", "P", "P", "P", "P", "P", "P", "P", "P", "P", "P", "P", "P", "P", "P", "P", "P", "P", "P", "P", "P", "P", "P", "P", "P", "P", "P", "P", "P", "P", "P", "P", "P", "P", "Te", "Te", "Te", "Te", "Te", "Te", "Te", "Te", "Te", "Te", "Te", "Te", "Te", "Te", "W", "W", "W", "W", "W", "W", "W", "W", "W", "W", "W", "W", "W", "W", "Te", "Te", "Te", "Te", "Te", "Te", "Te", "Te", "Te", "Te", "Te", "Te", "Te", "Te", "Te", "Te", "Te", "Te", "Te", "Te", "Te", "Te", "Te", "Te", "Te", "Te", "Te", "Te", "W", "W", "W", "W", "W", "W", "W", "W", "W", "W", "W", "W", "W", "W", "Te", "Te", "Te", "Te", "Te", "Te", "Te", "Te", "Te", "Te", "Te", "Te", "Te", "Te"], "positions_A": [[-28.5, 5.352, 24.215], [-26.851, 6.822, 24.198], [-26.847, 7.619, 22.091], [-28.468, 9.121, 22.056], [-28.491, 9.964, 24.141], [-26.844, 11.431, 24.162], [-26.845, 12.272, 22.076], [-28.494, 13.748, 22.108], [-25.202, 5.352, 24.194], [-23.552, 6.825, 24.245], [-23.561, 7.609, 22.145], [-25.2, 9.085, 22.097], [-25.207, 9.952, 24.171], [-23.555, 11.41, 24.126], [-23.579, 12.248, 22.037], [-25.203, 13.748, 22.076], [-21.9, 5.354, 24.195], [-20.261, 6.829, 24.111], [-20.282, 7.627, 22.0], [-21.933, 9.102, 22.024], [-21.91, 9.94, 24.11], [-20.266, 11.41, 24.111], [-20.303, 12.251, 22.031], [-21.943, 13.728, 22.093], [-18.626, 5.354, 24.094], [-16.991, 6.83, 24.096], [-16.97, 7.649, 22.001], [-18.636, 9.115, 21.974], [-18.625, 9.94, 24.072], [-16.998, 11.426, 24.088], [-16.98, 12.24, 21.987], [-18.639, 13.714, 21.996], [-15.354, 5.357, 24.106], [-13.712, 6.826, 24.19], [-13.679, 7.653, 22.098], [-15.318, 9.128, 22.062], [-15.351, 9.96, 24.143], [-13.706, 11.431, 24.116], [-13.688, 12.25, 22.018], [-15.336, 13.726, 21.996], [-0.042, 0.026, 18.618], [-2.376, 2.637, 18.627], [-4.705, 5.276, 18.634], [-9.421, 1.341, 18.645], [-7.075, 7.896, 18.624], [-11.768, 3.945, 18.625], [-14.123, 6.568, 18.635], [-1.161, 5.942, 18.042], [-3.512, 8.566, 18.027], [-5.856, 2.015, 18.047], [-10.559, 7.256, 18.042], [-8.199, 4.631, 18.044], [-12.909, 0.698, 18.042], [-15.251, 3.32, 18.037], [-15.72, 7.49, 16.656], [-1.641, 0.943, 16.644], [-3.981, 3.564, 16.658], [-8.688, 8.814, 16.659], [-6.323, 6.185, 16.663], [-11.022, 2.244, 16.658], [-13.374, 4.87, 16.658], [-15.221, 1.029, 16.438], [-1.131, 3.649, 16.44], [-3.472, 6.268, 16.438], [-8.174, 2.34, 16.448], [-5.834, 8.897, 16.439], [-10.519, 4.957, 16.448], [-12.876, 7.58, 16.446], [-1.599, 7.818, 15.072], [-3.955, 1.27, 15.074], [-6.296, 3.89, 15.084], [-10.997, 9.128, 15.078], [-8.642, 6.51, 15.09], [-13.339, 2.576, 15.081], [-15.686, 5.198, 15.078], [-14.477, 8.495, 14.461], [-0.389, 1.947, 14.455], [-2.738, 4.563, 14.458], [-7.44, 0.637, 14.462], [-5.087, 7.186, 14.463], [-9.779, 3.254, 14.466], [-12.125, 5.875, 14.467], [-0.274, 6.65, 11.426], [-2.622, 0.098, 11.426], [-4.969, 2.719, 11.426], [-9.665, 7.961, 11.426], [-7.317, 5.34, 11.426], [-12.012, 1.408, 11.426], [-14.36, 4.029, 11.426], [-15.56, 0.731, 10.804], [-1.474, 3.352, 10.804], [-3.822, 5.973, 10.804], [-8.517, 2.042, 10.804], [-6.17, 8.594, 10.804], [-10.865, 4.662, 10.804], [-13.212, 7.283, 10.804], [-0.986, 8.347, 9.446], [-3.334, 1.795, 9.446], [-5.682, 4.416, 9.446], [-10.377, 0.484, 9.446], [-8.029, 7.037, 9.446], [-12.724, 3.105, 9.446], [-15.072, 5.726, 9.446], [-1.481, 5.64, 9.223], [-3.828, 8.261, 9.223], [-6.176, 1.709, 9.223], [-10.871, 6.95, 9.223], [-8.523, 4.33, 9.223], [-13.219, 0.398, 9.223], [-15.566, 3.019, 9.223], [-15.078, 8.015, 7.851], [-0.992, 1.462, 7.851], [-3.34, 4.083, 7.851], [-8.035, 0.152, 7.851], [-5.687, 6.704, 7.851], [-10.383, 2.773, 7.851], [-12.73, 5.394, 7.851], [-2.196, 7.334, 7.247], [-4.544, 0.782, 7.247], [-6.892, 3.403, 7.247], [-11.587, 8.644, 7.247], [-9.239, 6.024, 7.247], [-13.934, 2.092, 7.247], [-16.282, 4.713, 7.247]]}}, {"contact_thickness": "2 layers", "contact_strains": [0.0345, -0.0047], "area_A2": 180.89, "weight": 0.389, "values": {"electron_barrier_eV": 0.902, "hole_barrier_eV": 0.615, "work_function_of_slab_underside_eV": 4.7, "vacuum_level_change_on_adding_sheet_eV": 0.154, "rigid_work_of_separation_J_per_m2": 0.292, "spacing_between_outer_planes_A": 3.42}, "largest_force_eV_per_A": 0.034, "structure_from_learned_potential": {"cell_A": [[-13.147, 0.0, 0.0], [-3.287, -13.76, 0.0], [0.0, 0.0, 31.019]], "symbols": ["P", "P", "P", "P", "P", "P", "P", "P", "P", "P", "P", "P", "P", "P", "P", "P", "P", "P", "P", "P", "P", "P", "P", "P", "P", "P", "P", "P", "P", "P", "P", "P", "P", "P", "P", "P", "P", "P", "P", "P", "P", "P", "P", "P", "P", "P", "P", "P", "Te", "Te", "Te", "Te", "Te", "Te", "Te", "Te", "Te", "Te", "Te", "Te", "Te", "Te", "Te", "Te", "W", "W", "W", "W", "W", "W", "W", "W", "W", "W", "W", "W", "W", "W", "W", "W", "Te", "Te", "Te", "Te", "Te", "Te", "Te", "Te", "Te", "Te", "Te", "Te", "Te", "Te", "Te", "Te", "Te", "Te", "Te", "Te", "Te", "Te", "Te", "Te", "Te", "Te", "Te", "Te", "Te", "Te", "Te", "Te", "W", "W", "W", "W", "W", "W", "W", "W", "W", "W", "W", "W", "W", "W", "W", "W", "Te", "Te", "Te", "Te", "Te", "Te", "Te", "Te", "Te", "Te", "Te", "Te", "Te", "Te", "Te", "Te"], "positions_A": [[-23.339, -21.674, 23.942], [-21.705, -20.206, 23.909], [-21.702, -19.383, 21.822], [-23.358, -17.93, 21.854], [-23.344, -17.09, 23.93], [-21.706, -15.625, 23.92], [-21.707, -14.799, 21.838], [-23.357, -13.34, 21.87], [-20.071, -21.672, 23.942], [-18.423, -20.221, 23.963], [-18.414, -19.374, 21.894], [-20.056, -17.91, 21.853], [-20.062, -17.081, 23.934], [-18.428, -15.613, 23.915], [-18.405, -14.781, 21.829], [-20.064, -13.328, 21.816], [-20.06, -12.513, 23.909], [-18.427, -11.042, 23.938], [-18.409, -10.216, 21.852], [-20.057, -8.751, 21.862], [-16.773, -21.675, 23.962], [-15.129, -20.218, 23.966], [-15.138, -19.402, 21.88], [-16.764, -17.924, 21.929], [-16.778, -17.065, 23.99], [-15.121, -15.623, 23.937], [-15.138, -14.785, 21.859], [-16.768, -13.306, 21.907], [-16.786, -12.505, 23.995], [-15.129, -11.054, 24.019], [-15.124, -10.232, 21.942], [-16.758, -8.758, 21.868], [-13.488, -21.683, 23.983], [-11.843, -20.222, 23.964], [-11.852, -19.407, 21.882], [-13.492, -17.938, 21.847], [-13.492, -17.098, 23.928], [-11.849, -15.64, 23.942], [-11.86, -14.794, 21.87], [-13.496, -13.319, 21.877], [-13.484, -12.516, 23.971], [-11.844, -11.052, 23.948], [-11.842, -10.221, 21.864], [-13.493, -8.762, 21.886], [-10.2, -12.509, 23.949], [-8.553, -11.054, 23.935], [-8.563, -10.207, 21.865], [-10.209, -8.744, 21.9], [-0.079, -0.036, 18.327], [-7.13, -1.734, 18.434], [-0.997, -3.465, 18.439], [-7.876, -5.197, 18.322], [-1.725, -6.919, 18.348], [-8.775, -8.606, 18.432], [-2.64, -10.357, 18.431], [-9.521, -12.069, 18.344], [-13.049, -12.896, 17.746], [-3.619, -0.886, 17.742], [-10.64, -2.615, 17.851], [-4.461, -4.293, 17.852], [-11.403, -6.011, 17.745], [-5.265, -7.777, 17.745], [-12.285, -9.492, 17.854], [-6.103, -11.172, 17.851], [-15.484, -12.127, 16.419], [-6.101, -0.254, 16.437], [-13.098, -1.999, 16.447], [-6.863, -3.516, 16.431], [-13.846, -5.252, 16.434], [-7.742, -7.151, 16.425], [-14.742, -8.865, 16.453], [-8.509, -10.404, 16.438], [-4.959, -13.178, 16.25], [-8.721, -1.343, 16.259], [-2.549, -3.063, 16.245], [-9.465, -4.582, 16.237], [-3.314, -6.307, 16.259], [-10.365, -8.219, 16.26], [-4.194, -9.945, 16.238], [-11.107, -11.464, 16.246], [-11.158, -0.57, 14.958], [-4.953, -2.272, 14.859], [-11.92, -3.967, 14.872], [-5.793, -5.687, 14.96], [-12.8, -7.448, 14.962], [-6.598, -9.161, 14.854], [-13.559, -10.839, 14.874], [-7.436, -12.564, 14.957], [-3.916, -11.726, 14.233], [-10.99, -13.422, 14.356], [-1.534, -1.376, 14.356], [-8.435, -3.109, 14.237], [-2.275, -4.847, 14.243], [-9.347, -6.545, 14.35], [-3.176, -8.254, 14.356], [-10.079, -9.991, 14.243], [-14.122, -12.57, 11.123], [-4.673, -0.53, 11.123], [-11.657, -2.25, 11.123], [-5.494, -3.97, 11.123], [-12.479, -5.69, 11.123], [-6.316, -7.41, 11.123], [-13.3, -9.13, 11.123], [-7.138, -10.85, 11.123], [-4.433, -13.44, 10.499], [-8.13, -1.4, 10.499], [-1.968, -3.12, 10.499], [-8.952, -4.84, 10.499], [-2.789, -6.56, 10.499], [-9.774, -8.28, 10.499], [-3.611, -10.0, 10.499], [-10.595, -11.72, 10.499], [-11.852, -0.361, 9.158], [-5.689, -2.081, 9.158], [-12.674, -3.801, 9.158], [-6.511, -5.521, 9.158], [-13.495, -7.241, 9.158], [-7.333, -8.961, 9.158], [-14.317, -10.681, 9.158], [-8.154, -12.401, 9.158], [-12.538, -13.012, 8.959], [-3.089, -0.972, 8.959], [-10.074, -2.692, 8.959], [-3.911, -4.412, 8.959], [-10.895, -6.132, 8.959], [-4.733, -7.852, 8.959], [-11.717, -9.572, 8.959], [-5.554, -11.292, 8.959], [-3.114, -11.973, 7.601], [-10.098, -13.693, 7.601], [-0.649, -1.653, 7.601], [-7.633, -3.373, 7.601], [-1.471, -5.093, 7.601], [-8.455, -6.813, 7.601], [-2.292, -8.533, 7.601], [-9.277, -10.253, 7.601], [-10.264, -0.805, 7.0], [-4.101, -2.525, 7.0], [-11.085, -4.244, 7.0], [-4.923, -5.964, 7.0], [-11.907, -7.684, 7.0], [-5.744, -9.404, 7.0], [-12.729, -11.124, 7.0], [-6.566, -12.844, 7.0]]}, "structure_after_dft": {"cell_A": [[-13.147, 0.0, 0.0], [-3.287, -13.76, 0.0], [0.0, 0.0, 31.019]], "symbols": ["P", "P", "P", "P", "P", "P", "P", "P", "P", "P", "P", "P", "P", "P", "P", "P", "P", "P", "P", "P", "P", "P", "P", "P", "P", "P", "P", "P", "P", "P", "P", "P", "P", "P", "P", "P", "P", "P", "P", "P", "P", "P", "P", "P", "P", "P", "P", "P", "Te", "Te", "Te", "Te", "Te", "Te", "Te", "Te", "Te", "Te", "Te", "Te", "Te", "Te", "Te", "Te", "W", "W", "W", "W", "W", "W", "W", "W", "W", "W", "W", "W", "W", "W", "W", "W", "Te", "Te", "Te", "Te", "Te", "Te", "Te", "Te", "Te", "Te", "Te", "Te", "Te", "Te", "Te", "Te", "Te", "Te", "Te", "Te", "Te", "Te", "Te", "Te", "Te", "Te", "Te", "Te", "Te", "Te", "Te", "Te", "W", "W", "W", "W", "W", "W", "W", "W", "W", "W", "W", "W", "W", "W", "W", "W", "Te", "Te", "Te", "Te", "Te", "Te", "Te", "Te", "Te", "Te", "Te", "Te", "Te", "Te", "Te", "Te"], "positions_A": [[-23.325, -21.681, 23.836], [-21.693, -20.201, 23.818], [-21.686, -19.379, 21.719], [-23.348, -17.917, 21.749], [-23.337, -17.09, 23.841], [-21.7, -15.613, 23.838], [-21.701, -14.801, 21.74], [-23.353, -13.332, 21.772], [-20.058, -21.678, 23.848], [-18.409, -20.217, 23.885], [-18.4, -19.367, 21.805], [-20.043, -17.893, 21.75], [-20.057, -17.081, 23.847], [-18.421, -15.602, 23.848], [-18.393, -14.782, 21.746], [-20.056, -13.32, 21.718], [-20.054, -12.502, 23.821], [-18.42, -11.024, 23.847], [-18.397, -10.217, 21.74], [-20.044, -8.74, 21.737], [-16.761, -21.682, 23.86], [-15.113, -20.219, 23.881], [-15.13, -19.397, 21.788], [-16.752, -17.907, 21.839], [-16.77, -17.065, 23.917], [-15.114, -15.607, 23.87], [-15.134, -14.785, 21.776], [-16.762, -13.29, 21.823], [-16.777, -12.495, 23.923], [-15.12, -11.03, 23.939], [-15.114, -10.238, 21.838], [-16.744, -8.747, 21.757], [-13.474, -21.696, 23.875], [-11.831, -20.22, 23.885], [-11.845, -19.406, 21.793], [-13.484, -17.924, 21.755], [-13.485, -17.095, 23.85], [-11.841, -15.628, 23.858], [-11.859, -14.795, 21.77], [-13.493, -13.308, 21.778], [-13.475, -12.504, 23.886], [-11.834, -11.032, 23.856], [-11.833, -10.223, 21.751], [-13.486, -8.753, 21.765], [-10.191, -12.5, 23.862], [-8.547, -11.033, 23.836], [-8.553, -10.209, 21.743], [-10.201, -8.732, 21.768], [-0.106, -0.027, 18.34], [-7.092, -1.74, 18.356], [-0.947, -3.45, 18.352], [-7.903, -5.172, 18.335], [-1.752, -6.911, 18.356], [-8.734, -8.609, 18.346], [-2.589, -10.341, 18.342], [-9.548, -12.044, 18.358], [-13.085, -12.89, 17.755], [-3.639, -0.848, 17.755], [-10.624, -2.568, 17.757], [-4.462, -4.288, 17.746], [-11.44, -6.002, 17.754], [-5.284, -7.732, 17.753], [-12.267, -9.448, 17.753], [-6.104, -11.164, 17.75], [-15.525, -12.204, 16.398], [-6.08, -0.153, 16.412], [-13.062, -1.882, 16.398], [-6.893, -3.589, 16.393], [-13.886, -5.319, 16.41], [-7.719, -7.035, 16.397], [-14.707, -8.763, 16.4], [-8.539, -10.47, 16.398], [-4.978, -13.293, 16.193], [-8.675, -1.254, 16.2], [-2.516, -2.971, 16.194], [-9.496, -4.688, 16.193], [-3.333, -6.416, 16.198], [-10.321, -8.132, 16.198], [-4.159, -9.852, 16.189], [-11.137, -11.571, 16.202], [-11.11, -0.563, 14.871], [-4.952, -2.271, 14.872], [-11.938, -4.0, 14.876], [-5.77, -5.716, 14.871], [-12.759, -7.439, 14.878], [-6.597, -9.156, 14.867], [-13.576, -10.88, 14.876], [-7.419, -12.597, 14.878], [-3.956, -11.715, 14.237], [-10.94, -13.43, 14.248], [-1.495, -1.392, 14.239], [-8.479, -3.108, 14.238], [-2.31, -4.835, 14.244], [-9.303, -6.55, 14.242], [-3.136, -8.27, 14.239], [-10.124, -9.992, 14.242], [-14.122, -12.57, 11.266], [-4.673, -0.53, 11.266], [-11.657, -2.25, 11.266], [-5.494, -3.97, 11.266], [-12.479, -5.69, 11.266], [-6.316, -7.41, 11.266], [-13.3, -9.13, 11.266], [-7.138, -10.85, 11.266], [-4.433, -13.44, 10.634], [-8.13, -1.4, 10.634], [-1.968, -3.12, 10.634], [-8.952, -4.84, 10.634], [-2.789, -6.56, 10.634], [-9.774, -8.28, 10.634], [-3.611, -10.0, 10.634], [-10.595, -11.72, 10.634], [-11.852, -0.361, 9.312], [-5.689, -2.081, 9.312], [-12.674, -3.801, 9.312], [-6.511, -5.521, 9.312], [-13.495, -7.241, 9.312], [-7.333, -8.961, 9.312], [-14.317, -10.681, 9.312], [-8.154, -12.401, 9.312], [-12.538, -13.012, 9.103], [-3.089, -0.972, 9.103], [-10.074, -2.692, 9.103], [-3.911, -4.412, 9.103], [-10.895, -6.132, 9.103], [-4.733, -7.852, 9.103], [-11.717, -9.572, 9.103], [-5.554, -11.292, 9.103], [-3.114, -11.973, 7.758], [-10.098, -13.693, 7.758], [-0.649, -1.653, 7.758], [-7.633, -3.373, 7.758], [-1.471, -5.093, 7.758], [-8.455, -6.813, 7.758], [-2.292, -8.533, 7.758], [-9.277, -10.253, 7.758], [-10.264, -0.805, 7.152], [-4.101, -2.525, 7.152], [-11.085, -4.244, 7.152], [-4.923, -5.964, 7.152], [-11.907, -7.684, 7.152], [-5.744, -9.404, 7.152], [-12.729, -11.124, 7.152], [-6.566, -12.844, 7.152]]}}], "run_times": ["starting structure from the learned potential PET-MAD, 2 runs (124 to 144 atoms): 84 to 105 s each on 16 vCPUs (AMD EPYC).", "r²SCAN+rVV10 relaxation in our DFT code, 2 runs (124 to 144 atoms): 1,043 to 1,579 s each on 60 vCPUs (AMD EPYC).", "r²SCAN+rVV10 single point in our DFT code, 2 runs (124 to 144 atoms): 201 to 210 s each on 60 vCPUs (AMD EPYC).", "r²SCAN+rVV10 single points on the whole and its two parts in our DFT code, 2 runs (124 to 144 atoms): 134 to 330 s each on 60 vCPUs (AMD EPYC)."]}